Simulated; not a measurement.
{"formula": "CuInTiSe2S", "space_group": "Cmcm", "property": "orbital make-up of the electronic states", "method": {"name": "r²SCAN, with Löwdin's projections of the states", "program": "our DFT code", "known_error": "In our tests on 61 crystals, our DFT code and VASP agreed within 0.05 eV on a centre and 1 point on a share nine times in ten, but another choice of orbitals often changes a share by 10 to 60% of itself, and typically moves a centre by 0.1 eV, or by 0.3 for an early metal's d and 0.7 for a metal's p."}, "notes": ["Our DFT code projects the states on free atoms' orbitals, made orthogonal by Löwdin's method, and our own script averages over energy, so counts and shares are approximate.", "A shell's centre is the mean energy of the middle 80% of its filled states, over all its element's atoms, and its marks are the means around their 10% and 90% points. Its count includes its share of the bonds, so a formally empty shell has one too.", "Densities of states are of both spins, and are converged to about 5%, except beside narrow peaks and in dips. Those at the Fermi level are averaged over about 0.1 eV, so beside a steep edge they take in its tail.", "The rest of the states lies in shells that aren't named, such as most elements' outer s, or in no orbital, as between the atoms. Most metals' empty p shells aren't projected on, so their neighbours' counts and shares take in part of that weight.", "These states are calculated without spin–orbit coupling, which would split In 5p and Se 4p.", "The remaining notes are on the crystal's structure and ground state.", "r²SCAN puts Cu's and Ag's filled d levels too high, so such a compound's gap is typically 0.6 to 1.1 eV too narrow, and can close."], "structure": {"cell": {"a": 3.675, "b": 14.021, "c": 9.568}, "sites": [["Cu", "4c", 0, 0.4662, 0.25], ["In", "4c", 0, 0.7342, 0.25], ["Ti", "4a", 0, 0, 0], ["Se", "8f", 0, 0.3716, 0.0448], ["S", "4c", 0, 0.0604, 0.25]], "relaxed_in": "r²SCAN", "starting_structure": "a calculated one from the Open Quantum Materials Database"}, "values": {"filled_shells": {"Cu 3d": {"electrons_per_atom": 9.6, "centre_eV": -3.05, "lower_mark_eV": -4.7, "upper_mark_eV": -1.5}, "In 5s": {"electrons_per_atom": 1.7, "centre_eV": -3.66, "lower_mark_eV": -6.7, "upper_mark_eV": -0.9}, "In 5p": {"electrons_per_atom": 1.1, "centre_eV": null, "lower_mark_eV": null, "upper_mark_eV": -1.7}, "Ti 3d": {"electrons_per_atom": 2.7, "centre_eV": -3.03, "lower_mark_eV": -7.3, "upper_mark_eV": -1.0}, "Se 4p": {"electrons_per_atom": 4.6, "centre_eV": -3.43, "lower_mark_eV": -5.7, "upper_mark_eV": -1.2}, "S 3p": {"electrons_per_atom": 4.8, "centre_eV": -4.3, "lower_mark_eV": -6.3, "upper_mark_eV": -1.2}}, "states_at_the_fermi_level_per_eV_per_atom": 0.053, "mean_states_per_eV_per_atom_in_ranges_from_the_fermi_level": {"−1.5 to 0 eV": 0.44, "−0.3 to 0 eV": 0.075, "0 to 0.3 eV": 0.18, "0 to 1.5 eV": 0.69}, "shares_at_the_fermi_level_percent": {"Ti 3d": 64, "Se 4p": 15, "In 5s": 6, "S 3p": 5, "Cu 3d": 4, "In 5p": 2, "the rest": 4}, "states_at_the_fermi_level_per_eV_per_atom_of_its_element": {"Cu 3d": 0.012, "In 5s": 0.02, "In 5p": 0.005, "Ti 3d": 0.21, "Se 4p": 0.024, "S 3p": 0.016}}, "ground_state": {"method": "r²SCAN", "program": "our DFT code", "energy_above_hull_meV_per_atom": 100, "magnetic_order": "none"}, "notes_on_the_results": {"notes": ["Part of In 5p lies far down, among the s bands, which pull its lower mark down to −13.9 eV, and can pull its centre too, which comes out at −6.18 eV, so neither is given as a value.", "Energies are from the Fermi level, and states are counted down to −12 eV, or −17 for In 5s, In 5p, Ti 3d, Se 4p and S 3p. A shell may have gaps between its marks, so its centre is a mean and needn't be a level. Weight in a distant band can pull a mark far out, and the centre too.", "Within 1.5 eV of the Fermi level the density of states, per eV and atom and averaged over about 0.1 eV, is highest (1.30) at +1.00 eV. It stays above half of that from +0.38 to +1.18 eV. Within 1.5 eV of the Fermi level it is lowest (0.039) at −0.05 eV."]}, "run_times": {"this_property": ["Our DFT code, r²SCAN single point with density of states (12 atoms, 400 k-points, 2,527-point k-mesh for the density of states): 58 s on 16 vCPUs (AMD EPYC)."]}}